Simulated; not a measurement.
{"formula": "CsNa3P4O12·4H2O", "space_group": "Imm2", "property": "dielectric response", "method": {"name": "r²SCAN perturbation theory, at 0 K", "program": "dft"}, "notes": ["Harmonic stretches of bonds to H lie several per cent above the real ones.", "Any group that turns in the real crystal, and would add to the static permittivity, is held here in one orientation.", "The indices and the reflectance, at normal incidence, hold well below the gap and above the vibrations, and the polarisability is by Clausius and Mossotti's relation. A single permittivity is a mean over directions, and the single index and the reflectance follow from the mean electronic permittivity. The principal indices are listed lowest first, and the birefringence is their spread.", "Tensors have x along a and y in the plane of a and b, and a Born tensor is that of the atom at its site's listed position, with a row for each direction of the field. An element's sites are numbered in the structure's order.", "The listed frequencies are harmonic, at Γ and transverse, with each degenerate set given once. Stability away from Γ wasn't calculated.", "The static permittivity is for a cell that keeps its shape, so it leaves out any part from a piezoelectric strain.", "The remaining notes are on the crystal's structure and ground state.", "The gap in r²SCAN is typically 20 to 30% too narrow, by our tests."], "values": {"static_permittivity": 5.34, "electronic_permittivity": 2.2, "ionic_permittivity": 3.14, "refractive_index": 1.48, "principal_refractive_indices": [1.476, 1.486, 1.493], "birefringence": 0.017, "reflectance_below_the_gap": 0.038, "electronic_polarisability_Å3_per_formula_unit": 26.5, "static_permittivity_tensor": [[5.94, 0, 0], [0, 5.89, 0], [0, 0, 4.2]], "electronic_permittivity_tensor": [[2.23, 0, 0], [0, 2.21, 0], [0, 0, 2.18]], "born_charges_e": [{"site": "Cs", "mean": 1.3, "tensor": [[0.96, 0, 0], [0, 1.41, 0], [0, 0, 1.52]]}, {"site": "Na1", "mean": 1.13, "tensor": [[1.23, 0, 0], [0, 1.03, 0], [0, 0, 1.12]]}, {"site": "Na2", "mean": 1.1, "tensor": [[1.08, 0, 0], [0, 1.16, -0.11], [0, -0.16, 1.06]]}, {"site": "H1", "mean": 0.51, "tensor": [[0.65, 0.27, -0.07], [0.3, 0.56, 0.01], [-0.02, 0.08, 0.32]]}, {"site": "H2", "mean": 0.51, "tensor": [[0.66, -0.03, 0.25], [0.02, 0.35, 0.04], [0.28, -0.03, 0.51]]}, {"site": "P", "mean": 3.2, "tensor": [[3.44, 0.36, -0.34], [0.18, 3.38, 0.08], [0.12, -0.23, 2.77]]}, {"site": "O1", "mean": -1.61, "tensor": [[-0.92, 0, 0.03], [0, -2.83, 0], [-0.11, 0, -1.09]]}, {"site": "O2", "mean": -1.7, "tensor": [[-3.17, 0, 0], [0, -0.96, 0], [0, 0.11, -0.99]]}, {"site": "O3", "mean": -0.95, "tensor": [[-1.02, 0, 0], [0, -1.08, -0.01], [0, -0.12, -0.75]]}, {"site": "O4", "mean": -0.96, "tensor": [[-1.09, 0, 0], [0, -0.85, -0.05], [0, 0.02, -0.93]]}, {"site": "O5", "mean": -1.32, "tensor": [[-1.4, -0.11, 0.38], [-0.14, -1.12, 0.1], [0.33, -0.02, -1.45]]}, {"site": "O6", "mean": -1.44, "tensor": [[-1.34, -0.37, 0.36], [-0.22, -1.51, 0.45], [0.11, 0.36, -1.46]]}], "infrared_active_frequencies_cm-1": [33, 51, 70, 72, 84, 107, 122, 129, 132, 134, 136, 150, 150, 154, 169, 173, 192, 195, 198, 198, 201, 214, 216, 228, 235, 235, 263, 264, 299, 308, 336, 355, 357, 357, 369, 369, 446, 481, 483, 535, 538, 543, 558, 573, 577, 599, 619, 625, 669, 686, 696, 697, 707, 717, 809, 957, 1006, 1101, 1104, 1153, 1275, 1281, 1290, 1642, 1660, 1706, 1716, 3547, 3551, 3588, 3589, 3597, 3648], "permittivity_that_each_adds": [0.53, 0.49, 0.07, 0.11, 0.01, 0.0, 0.04, 0.0, 0.0, 0.02, 0.07, 0.08, 0.1, 0.02, 0.01, 0.02, 0.11, 0.03, 0.01, 0.04, 0.13, 0.05, 0.07, 0.01, 0.01, 0.02, 0.06, 0.03, 0.0, 0.01, 0.0, 0.01, 0.03, 0.01, 0.02, 0.01, 0.0, 0.25, 0.09, 0.06, 0.0, 0.0, 0.0, 0.03, 0.04, 0.0, 0.0, 0.0, 0.0, 0.01, 0.03, 0.01, 0.1, 0.01, 0.01, 0.06, 0.1, 0.01, 0.02, 0.0, 0.0, 0.0, 0.05, 0.0, 0.0, 0.0, 0.0, 0.0, 0.0, 0.0, 0.0, 0.0, 0.01], "other_optical_frequencies_cm-1": [72, 106, 127, 148, 177, 217, 282, 404, 447, 472, 494, 605, 630, 659, 869, 1023, 1072, 1256, 3588, 3649], "highest_polar_longitudinal_frequency_cm-1": 3672}, "structure": {"cell": {"a": 7.765, "b": 14.376, "c": 6.949}, "sites": [["Cs", "2a", 0, 0, -0.0099], ["Na", "2b", 0, 0.5, 0.3217], ["Na", "4d", 0, 0.2795, 0.2729], ["H", "8e", 0.0993, 0.2444, 0.9038], ["H", "8e", 0.0989, 0.3598, 0.6557], ["P", "8e", 0.1952, 0.1018, 0.5039], ["O", "4c", 0.2016, 0, 0.4043], ["O", "4d", 0, 0.1066, 0.5802], ["O", "4d", 0, 0.2147, 0.9626], ["O", "4d", 0, 0.3696, 0.5718], ["O", "8e", 0.1962, 0.3953, 0.1789], ["O", "8e", 0.2215, 0.169, 0.3429]], "relaxed_in": "r²SCAN", "starting_structure": "a measured one from the Crystallography Open Database"}, "ground_state": {"method": "r²SCAN", "program": "dft", "energy_above_hull_meV_per_atom": 33, "magnetic_order": "none"}, "notes_on_the_results": {"notes": ["Of the 3.14 that the ions add to the mean permittivity, 0.53 comes from the vibration at 33 cm⁻¹ (kinetic energy 76% Cs and 14% O) and 0.49 from that at 51 cm⁻¹ (72% Cs and 16% O). The polar vibrations' mean frequency, weighted by what each adds and taken over inverse squares, is 65 cm⁻¹.", "The lowest optical vibration's kinetic energy is 76% Cs and 14% O, and the highest one's 92% H."], "on_the_method": {"known_error": "In our tests against measurements, in r²SCAN, electronic permittivities of main-group and closed-shell compounds were typically 4% too high (65 crystals), and static ones under 20 were 4% off (85, mostly measured at room temperature), but no tested crystal was molecular or hydrogen-bonded."}}, "run_times": {"this_property": ["r²SCAN DFPT Γ-point phonons, permittivity and Born charges with their ground state (32 atoms, 32 k-points, further k-points of its own for the field's response): 2.4 min on 16 vCPUs (Intel Xeon)."]}}